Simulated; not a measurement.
{"formula": "Sn", "space_group": "P6/mmm", "property": "Bader charges", "method": {"name": "r²SCAN, with Bader's analysis of the density", "program": "our DFT code", "known_error": "In our tests on over 100 crystals, our DFT code's and VASP's mean charges of an element differed by 0.01 e in the median, and by about 0.3 e at most, in perchlorates, where our DFT code's match a calculation with all the electrons."}, "notes": ["A Bader charge is not an oxidation state: in a salt it's usually smaller, and in an alloy it also counts how the atoms share the space.", "Our own script averages the atoms' charges, and gives any maximum of the density on a bond between two like atoms of a non-metal or metalloid to those atoms.", "Electrons between the atoms, as in an electride, count as an atom's unless the density has a maximum there.", "The values leave out spin–orbit coupling.", "The remaining notes are on the crystal's structure and ground state.", "r²SCAN puts grey tin, the reference for Sn, about 0.1 eV per atom too far below white tin, the metal (against the real difference in Mehl et al., arXiv:2010.07168). So a metal's formation energy can be about 0.1 eV too high for each Sn atom, as our fit to measured intermetallics also finds, with a wide scatter. That changes its energy above the hull only where elemental Sn is a competing phase."], "caution": "The crystal's structure or ground state is in some doubt; see the notes after the results.", "structure": {"cell": {"a": 3.241, "c": 3.025}, "sites": [["Sn", "1a", 0, 0, 0]], "relaxed_in": "r²SCAN", "starting_structure": "a calculated one from the Open Quantum Materials Database"}, "values": {"mean_charges_e": {"Sn": 0.0}, "mean_basin_volumes_Å3": {"Sn": 27.5}}, "ground_state": {"method": "r²SCAN", "program": "our DFT code", "energy_above_hull_meV_per_atom": 136, "magnetic_order": "none"}, "notes_on_the_results": {"notes": ["The remaining notes are on the crystal's structure and ground state.", "The crystal's relaxation began in space group Cmce with 4 atoms in the primitive cell, and ended within 0.03 Å of the higher symmetry of space group P6/mmm.", "Another structure of this formula, a measured one (COD 9008568) in space group Fd-3m, lies 135 meV per atom below the crystal."]}, "run_times": {"this_property": ["Our DFT code, r²SCAN single point with Bader charges (1 atom, 8,800 k-points): 7 s on 4 vCPUs (Intel Xeon)."]}}